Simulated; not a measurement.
{"formula": "SrPdAs", "space_group": "P6_3/mmc", "property": "orbital make-up of the electronic states", "method": {"name": "r²SCAN, with Löwdin's projections of the states", "program": "our DFT code", "known_error": "In our tests on 61 crystals, our DFT code and VASP agreed within 0.05 eV on a centre and 1 point on a share nine times in ten, but another choice of orbitals often changes a share by 10 to 60% of itself, and typically moves a centre by 0.1 eV, or by 0.3 for an early metal's d and 0.7 for a metal's p."}, "notes": ["Our DFT code projects the states on free atoms' orbitals, made orthogonal by Löwdin's method, and our own script averages over energy, so counts and shares are approximate.", "A shell's centre is the mean energy of the middle 80% of its filled states, over all its element's atoms, and its marks are the means around their 10% and 90% points. Its count includes its share of the bonds, so a formally empty shell has one too.", "Energies are from the Fermi level, and states are counted down to −12 eV, or −17 for As 4s and As 4p. A shell may have gaps between its marks, so its centre is a mean and needn't be a level. Weight in a distant band can pull a mark far out, and the centre too.", "Densities of states are of both spins, and are converged to about 5%, except beside narrow peaks and in dips. Those at the Fermi level are averaged over about 0.1 eV, so beside a steep edge they take in its tail.", "The rest of the states lies in shells that aren't named, such as most elements' outer s, or in no orbital, as between the atoms. Most metals' empty p shells aren't projected on, so their neighbours' counts and shares take in part of that weight.", "The empty d shell of Sr is projected on for the shares, and not for the counts.", "The d shell of Sr is wide enough to take in part of the neighbours' states, so its weight at the Fermi level can be too high."], "structure": {"cell": {"a": 4.288, "c": 8.937}, "sites": [["Sr", "2a", 0, 0, 0], ["Pd", "2c", "1/3", "2/3", 0.25], ["As", "2d", "1/3", "2/3", 0.75]], "relaxed_in": "r²SCAN", "starting_structure": "a calculated one from the Materials Project"}, "values": {"filled_shells": {"Pd 4d": {"electrons_per_atom": 9.4, "centre_eV": -2.76, "lower_mark_eV": -4.2, "upper_mark_eV": -1.2}, "As 4s": {"electrons_per_atom": 1.7, "centre_eV": -10.7, "lower_mark_eV": -11.0, "upper_mark_eV": -7.0}, "As 4p": {"electrons_per_atom": 4.2, "centre_eV": -2.42, "lower_mark_eV": -4.5, "upper_mark_eV": -0.2}}, "states_at_the_fermi_level_per_eV_per_atom": 0.61, "mean_states_per_eV_per_atom_in_ranges_from_the_fermi_level": {"−1.5 to 0 eV": 0.76, "−0.3 to 0 eV": 1.12, "0 to 0.3 eV": 0.32, "0 to 1.5 eV": 0.2}, "shares_at_the_fermi_level_percent": {"As 4p": 46, "Pd 4d": 32, "Sr 4d": 16, "As 4s": 1, "the rest": 4}, "states_at_the_fermi_level_per_eV_per_atom_of_its_element": {"Sr 4d": 0.3, "Pd 4d": 0.59, "As 4s": 0.021, "As 4p": 0.85}}, "ground_state": {"method": "r²SCAN", "program": "our DFT code", "energy_above_hull_meV_per_atom": 0, "magnetic_order": "none"}, "notes_on_the_results": {"notes": ["Within 1.5 eV of the Fermi level the density of states, per eV and atom and averaged over about 0.1 eV, is highest (1.22) at −0.20 eV. It stays above half of that from −0.68 to +0.03 eV. Within 1.5 eV of the Fermi level it is lowest (0.13) at +1.40 eV."]}, "run_times": {"this_property": ["Our DFT code, r²SCAN single point with density of states, 2 runs (6 atoms, 400 k-points, 2,592-point k-mesh for the density of states): 18 to 21 s each on 4 vCPUs (AMD EPYC).", "Of these, the runs added for the analysis of the shells used 72 vCPU-seconds.", "Of these, the runs added for the analysis of the Fermi level used 84 vCPU-seconds."]}}